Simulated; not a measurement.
{"formula": "Zn4GaAl", "space_group": "F-43m", "property": "plasma frequency and Fermi velocity", "method": {"name": "r²SCAN", "program": "The DFT code and BoltzTraP2 26.3.1", "known_error": "In our tests on 28 metals, its plasma frequencies missed the measured ones by 13% in the median and were mostly too high, most of all in the magnets Fe and FeSn, at 1.7 and 2.6 times the measured."}, "notes": ["BoltzTraP2 interpolated the bands from 511 irreducible k-points. The sums over the Fermi surface are at 300 K, without spin–orbit coupling. The plasma frequency is Drude's, unscreened. All electrons are taken to have one mean free path λ, which isn't calculated. Correlations that make electrons heavier are left out."], "values": {"plasma_frequency_eV": 9.5, "rms_fermi_velocity_1e5_m_per_s": 12.8, "resistivity_times_mean_free_path_1e-16_ohm_m2": 7.39}, "structure": {"cell": {"a": 7.214}, "sites": [["Zn", "16e", 0.6249, 0.6249, 0.6249], ["Ga", "4a", 0, 0, 0], ["Al", "4c", 0.25, 0.25, 0.25]], "relaxed_in": "r²SCAN", "starting_structure": "a calculated one from the Alexandria database"}, "ground_state": {"method": "r²SCAN", "program": "dft", "energy_above_hull_meV_per_atom": 140, "magnetic_order": "none"}, "notes_on_the_results": {"notes": ["On their own k-mesh, these sums have 0.33 states per eV and atom at the Fermi level."]}, "run_times": {"this_property": ["r²SCAN single point with band energies, 6 runs (6 atoms, 8×8×8 k-mesh): from 8 s (bands at 35 k-points) to 28 s (bands at 320 k-points) on 4 vCPUs (Intel Xeon), summing to 2.1 min.", "r²SCAN single point with band energies (6 atoms, 8×8×8 k-mesh, bands at 511 k-points): 11 s on 16 vCPUs (Intel Xeon).", "BoltzTraP2, band interpolation and Boltzmann transport, 4 runs (6 atoms, 6 bands): from 12 s (35 irreducible k-points) to 19 s (511 irreducible k-points) on 4 vCPUs (Intel Xeon), summing to 58 s.", "Together these used 15 vCPU-minutes."]}}